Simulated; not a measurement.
{"title": "Later ligand exchange, on amorphous SiO₂ with 4.1 OH per nm²: first Al(OMe)₃ monomer binds at O–H and loses OMe as MeOH; and in this step the grafted group loses OMe as MeOH to another O–H", "sort": "later ligand exchange", "process": "Steps of this sort occur in a precursor's half-cycle of atomic layer deposition. These molecules and this surface are one of many combinations that were calculated for comparison, and need not be a working process.", "equation": "O–H* + O–Al(OMe)₂* → (O)₂Al(OMe)* + MeOH", "notation": "A star marks what is bound to the surface. The atoms before a grafted atom count the surface's hydrogens that its ligands have taken, and it may be bonded to more. OMe is methoxo.", "surface": "amorphous SiO₂ with 4.1 OH per nm², carrying the product of O–H* + Al(OMe)₃ → O–Al(OMe)₂* + MeOH. Its Al atom is bonded to one O and one OH of the face's own", "molecules": ["Al(OMe)₃, trimethoxoaluminium", "MeOH, methanol"], "series": [{"series": "on several surfaces: first Al(OMe)₃ monomer binds at X–H and loses OMe as MeOH; and in this step the grafted group loses OMe as MeOH to another X–H", "what_changes": "the surface", "here": "amorphous SiO₂ with 4.1 OH per nm²"}, {"series": "on amorphous SiO₂ with 4.1 OH per nm²: first M(OMe)₃ binds at O–H and loses OMe as MeOH; and in this step the grafted group loses OMe as MeOH to another O–H", "what_changes": "the central atom M", "here": "Al"}, {"series": "on amorphous SiO₂ with 4.1 OH per nm²: first AlL₃ binds at O–H and loses L as HL; and in this step the grafted group loses L as HL to another O–H", "what_changes": "the ligand L", "here": "OMe"}], "method": {"slab": "The slab was cut from a glass that the learned potential PET-MAD-S 1.6 quenched from the melt, and that r²SCAN+rVV10 relaxed to zero stress. Its lower part is held, and the cut bonds there are capped with H or OH. That potential chose which silanols to condense, and annealed the top, and r²SCAN+rVV10 then chose among several forms. This is one patch of 1.5 nm² of one glass, whose sites differ from each other and from other patches'. It has strained small rings, and hollows about 5 Å deep. The first exchange was kept to silanols with another Si's within 3.2 Å, so that a second is in reach. For this record DFT relaxed all but the 34 held atoms of the slab's 111 (AlSi₂₉C₂H₁₇O₆₂), in a periodic cell of 12.05 by 12.04 Å at 91° (1.45 nm²) that is 27.5 Å high. Any DFT that went into making the slab beforehand, as for its lattice constants, was done in our DFT code, another plane-wave PAW code.", "dft": "Plane-wave PAW DFT in VASP 6.6.1, with a cutoff of 500 eV, the Γ point alone, Gaussian smearing of 0.01 eV and a dipole correction. Each gas is one molecule in a box, at the same cutoff. The PAW datasets are VASP's Al, C_GW_new, H_GW, O_GW_new and Si, whose projectors are applied in real space on slabs. Structures were converged on r²SCAN+rVV10's own forces, to 0.03 eV/Å unless a doubt says otherwise, by our optimiser, in which a learned potential only chooses the next point. Each energy is then a single point from a fresh start, with its total moment held at a whole number. Where a closed shell on a slab had orbitals that polarise easily, or a narrow gap, a start with opposed moments was tried too, and a triplet if that won, if the gap was narrow or, in r²SCAN+rVV10, if one atom had filled and empty levels close together. A molecule with a small gap was tried at other total moments. Other methods began from r²SCAN+rVV10's moments, and on a slab kept an open shell's total. The lowest state is given, and that search can miss a lower one. The values in HSE06-D3(BJ), rev-vdW-DF2 and RPBE are such single points on r²SCAN+rVV10's structures, and not those methods' own minima or saddles. RPBE has no dispersion term, so can put a state that dispersion binds, as it does a large adsorbed molecule, far too high. Short launches in RPBE start each run, seed its spins, and print the charges of r²SCAN+rVV10's orbitals, which they then hold still. Their energies and forces, of which VASP can warn, aren't used.", "search": "Paths were searched with the potential PET-MAD (PET-MAD-S 1.6, learned from r²SCAN without spin), with D3(BJ) added. From 12 choices of reacting atoms it relaxed 214 poses with the bonds half made, tried to climb from 32 of them to saddles, and drove the bonds from 20 other starts, and found 47 paths, repeats included. The choices were of these sorts: at an OH bonded to one Al and one Si, with that group's own hydrogen; at an OH bonded to one Si, with that group's own hydrogen; at an OH bonded to one Al and one Si, with the proton of a neighbour, an OH bonded to one Si. A second learned potential made 179 further searches for saddles. 4 of the lowest paths were then tried in DFT. The record gives one that runs downhill from the gas if there is one, and otherwise the lowest, preferring those without side reactions. Each saddle has a negative curvature in DFT, and was followed down on both sides. A lower path, or another reaction altogether, may exist.", "clusters": "A value “on a cluster” is the slab's in HSE06-D3(BJ), plus the named method's less HSE06-D3(BJ)'s on CH13AlO5Si2, which is cut from each structure around the reacting atoms, with H on its 8 cut bonds. A gas is its own cluster. Those runs are PySCF's, all-electron and scalar-relativistic (X2C), with density fitting and no counterpoise correction. The functionals are in x2c-TZVPPall with added diffuse functions, and the VV10 and rVV10 terms are evaluated on densities that were converged without them. CCSD(T) is on restricted Hartree–Fock orbitals in x2c-TZVPPall, with a frozen core, and without the empty natural orbitals that MP2 and HSE06 hardly fill. MP2 adds those orbitals and the step to x2c-QZVPPall with diffuse functions, without extrapolating. Whatever the cluster leaves out, such as most of a molecule's binding by dispersion, stays the hybrid's. As a test of the cut, the change from r²SCAN+rVV10 to HSE06-D3(BJ) in the barrier differs by 0.01 eV between cluster and slab, or 10% of that value. In six other cases, ωB97M-V's values on a cluster lay a mean 0.07 eV (6%) from its values on the whole slab in our DFT code, mostly binding more, and 0.19 eV (25%) for one adsorption.", "zero_point_terms": "They are harmonic, from the vibrations of 14 atoms at and around the reacting bonds, with all the others held. Each is for r²SCAN+rVV10's own states, and needn't suit a method whose value is between others. DFT's are from central differences of 0.03 Å, which soften the turning of an X–H, so that a free H₂'s or HF's reads up to about 200i cm⁻¹. "}, "known_errors": ["This sort of step missed our check against measurements. Against 4 measured apparent activation energies, of silanes with silica's OH and of water with Al–CH₃, with zero-point terms added, r²SCAN+rVV10 was off by 0.27 eV on average (31% of their mean size), and too low in 2. On the same structures the error was 0.26 eV (30%) in HSE06-D3(BJ), 0.28 eV (33%) in rev-vdW-DF2, 0.48 eV (56%) in RPBE. Of 5 differences over 0.3 eV between those cases, r²SCAN+rVV10 had the right sign in 3, and was off by 0.45 eV (55%) on average. One reference was measured in supercritical CO₂, and one is our slope through two measured rates. No barrier of a metal precursor, or on a nitride, was checked. As a rough test of energies, one molecule's ligand exchanges in r²SCAN+rVV10 released this share of a whole cycle's measured heat, which includes the film's condensation: 72% for Al₂O₃. These checks, and any counts of repeated searches, are from calculations in our DFT code, another code. On our DFT code's structures for 81 cases, VASP's barriers and energies differed from that code's by a mean 0.016 eV in r²SCAN+rVV10 (1.4% of their mean size), by 0.009 eV or less in HSE06-D3(BJ) and RPBE (under 1%), and by 0.031 eV in rev-vdW-DF2 (3%). In the 38 quickest of 64 cases that were repeated whole, r²SCAN+rVV10's values differed by a median 0.013 eV (1%). But three of those searches ended with another path or site, and had values up to fourfold, or 1.5 eV, apart.", "In 97 random steps of this kind, searched with one potential, a second search with twice the tries found a path more than 0.1 eV lower, or one with no barrier, in 16, where barriers averaged 0.9 eV. Three slower ones hadn't ended, and neither search can find a mechanism that wasn't among its routes.", "In our DFT code, a finer k-mesh moved barriers and reaction energies by under 0.01 eV on average (under 1%), and by 0.17 eV at most.", "Energies are electronic ones, extrapolated to no smearing, with no zero-point, thermal or entropy terms and no spin–orbit coupling. They hold for this slab and coverage, and the slab's size wasn't varied for this case."], "reacting_bonds": {"site_and_mechanism": "at an OH bonded to one Al and one Si, with the proton of a neighbour, an OH bonded to one Si", "bonds_to_form": ["H99–O103"], "bonds_to_break": ["O98–H99"], "pairs_that_the_search_drew_together": ["H97–O98"], "bonds_free_to_break_or_stay": ["Al101–O103", "O96–H97"]}, "outcome": "One saddle was found on the path. The path's largest rise is from the path's end to the products apart.", "values": [{"quantity": "barrier", "definition": "The energy of the saddle less that of the surface before the step.", "eV": {"r²SCAN+rVV10": 0.11, "CCSD(T) on a cluster": 0.23, "HSE06-D3(BJ)": 0.14, "rev-vdW-DF2": 0.08, "RPBE": 0.1, "ωB97M-V on a cluster": 0.23}, "agreement": "The slab's 3 methods with dispersion span 0.06 eV, or 55% of r²SCAN+rVV10's value.", "zero_point_term_to_add_eV": {"r²SCAN+rVV10": -0.14}}, {"quantity": "reverse barrier", "definition": "The energy of the saddle less that of the path's end.", "eV": {"r²SCAN+rVV10": 0.23, "CCSD(T) on a cluster": 0.37, "HSE06-D3(BJ)": 0.26, "rev-vdW-DF2": 0.19, "RPBE": 0.26, "ωB97M-V on a cluster": 0.36}, "agreement": "The slab's 3 methods with dispersion span 0.07 eV, or 30% of r²SCAN+rVV10's value.", "zero_point_term_to_add_eV": {"r²SCAN+rVV10": -0.19}}, {"quantity": "largest rise", "definition": "Each method's own largest rise from one state to a later one, between the reactants and the products, among the states that it calculated. In r²SCAN+rVV10 it's from the path's end to the products apart.", "eV": {"r²SCAN+rVV10": 1.78, "CCSD(T) on a cluster": 1.7, "HSE06-D3(BJ)": 1.7, "rev-vdW-DF2": 1.64, "RPBE": 1.35, "ωB97M-V on a cluster": 1.67}, "agreement": "The slab's 3 methods with dispersion span 0.14 eV, or 8% of r²SCAN+rVV10's value.", "zero_point_term_to_add_eV": {"r²SCAN+rVV10": -0.1}}, {"quantity": "reaction energy", "definition": "The energy of the products apart less that of the surface before the step. It's negative where the step releases energy. The surface after was relaxed from this path's end, and may not be in its lowest form.", "eV": {"r²SCAN+rVV10": 1.65, "CCSD(T) on a cluster": 1.55, "HSE06-D3(BJ)": 1.59, "rev-vdW-DF2": 1.53, "RPBE": 1.2, "ωB97M-V on a cluster": 1.54}, "agreement": "The slab's 3 methods with dispersion agree on the sign, and span 0.12 eV, or 7% of r²SCAN+rVV10's value. RPBE, without dispersion, has the same sign as r²SCAN+rVV10.", "zero_point_term_to_add_eV": {"r²SCAN+rVV10": -0.05}}, {"quantity": "reaction energy to the lowest product found", "definition": "The same equation's energy, to the lowest product of a separate search over sites and conformers, which a learned potential proposed and DFT relaxed. No path to that product was calculated. This case's series take this value. Its route or site, before it relaxed: at an OH bonded to one Al and one Si, with the proton of a neighbour, an OH bonded to one Si. In it O94 is bonded to H97 and Si72; O96 is bonded to Si72 and Al101; H97 is bonded to O94; Al101 is bonded to O100, O108, O96 and O92.", "eV": {"r²SCAN+rVV10": 1.34, "HSE06-D3(BJ)": 1.36, "rev-vdW-DF2": 1.27, "RPBE": 1.11}, "agreement": "The slab's 3 methods with dispersion agree on the sign, and span 0.09 eV, or 7% of r²SCAN+rVV10's value. RPBE, without dispersion, has the same sign as r²SCAN+rVV10."}, {"quantity": "reaction energy before anything leaves", "definition": "The energy of the path's end less that of the surface before the step.", "eV": {"r²SCAN+rVV10": -0.12, "CCSD(T) on a cluster": -0.15, "HSE06-D3(BJ)": -0.12, "rev-vdW-DF2": -0.11, "RPBE": -0.15, "ωB97M-V on a cluster": -0.13}, "agreement": "The slab's 3 methods with dispersion agree on the sign, and span 0.01 eV, or 8% of r²SCAN+rVV10's value. RPBE, without dispersion, has the same sign as r²SCAN+rVV10.", "zero_point_term_to_add_eV": {"r²SCAN+rVV10": 0.05}}, {"quantity": "desorption energy of what leaves", "definition": "The energy of the products apart less that of the path's end. It includes the surface's relaxation afterwards, and no barrier to it was searched for.", "eV": {"r²SCAN+rVV10": 1.78, "CCSD(T) on a cluster": 1.7, "HSE06-D3(BJ)": 1.7, "rev-vdW-DF2": 1.64, "RPBE": 1.35, "ωB97M-V on a cluster": 1.67}, "agreement": "The slab's 3 methods with dispersion agree on the sign, and span 0.14 eV, or 8% of r²SCAN+rVV10's value. RPBE, without dispersion, has the same sign as r²SCAN+rVV10.", "zero_point_term_to_add_eV": {"r²SCAN+rVV10": -0.1}}], "rate_constants": {"about": "log₁₀ of rates in s⁻¹ over one saddle at one site, by harmonic transition-state theory. Each takes its method's energies, and r²SCAN+rVV10's quantum vibrations of the atoms that the zero-point terms cover, with those under 50 cm⁻¹ raised to that. The spread is that of the methods with dispersion. It isn't the whole error, since tunnelling, other paths, anharmonic motion and the other atoms' entropy are left out. None is given where a barrier is too low for the theory, or from a molecule that the method binds by under 3kT. They haven't been checked against measurements, and aren't rates of growth or etching.", "tables": [{"of": "From the surface before the step over the saddle. The products lie above this saddle, so the whole step can be far slower.", "rates": [{"celsius": 100, "log10_per_second": {"r²SCAN+rVV10": null, "CCSD(T) on a cluster": 11.6, "HSE06-D3(BJ)": null, "rev-vdW-DF2": null, "RPBE": null, "ωB97M-V on a cluster": 11.7}}, {"celsius": 200, "log10_per_second": {"r²SCAN+rVV10": null, "CCSD(T) on a cluster": 11.9, "HSE06-D3(BJ)": null, "rev-vdW-DF2": null, "RPBE": null, "ωB97M-V on a cluster": 11.9}}, {"celsius": 300, "log10_per_second": {"r²SCAN+rVV10": null, "CCSD(T) on a cluster": 12.1, "HSE06-D3(BJ)": null, "rev-vdW-DF2": null, "RPBE": null, "ωB97M-V on a cluster": 12.1}}]}, {"of": "Backwards from the path's end over the saddle. The molecule can desorb instead, so this doesn't rank gases by how readily they react.", "rates": [{"celsius": 100, "log10_per_second": {"r²SCAN+rVV10": null, "CCSD(T) on a cluster": 10.7, "HSE06-D3(BJ)": null, "rev-vdW-DF2": null, "RPBE": null, "ωB97M-V on a cluster": 10.9}}, {"celsius": 200, "log10_per_second": {"r²SCAN+rVV10": null, "CCSD(T) on a cluster": 11.3, "HSE06-D3(BJ)": null, "rev-vdW-DF2": null, "RPBE": null, "ωB97M-V on a cluster": 11.4}}, {"celsius": 300, "log10_per_second": {"r²SCAN+rVV10": null, "CCSD(T) on a cluster": 11.6, "HSE06-D3(BJ)": null, "rev-vdW-DF2": null, "RPBE": null, "ωB97M-V on a cluster": 11.8}}, {"celsius": 400, "log10_per_second": {"r²SCAN+rVV10": null, "CCSD(T) on a cluster": 11.9, "HSE06-D3(BJ)": null, "rev-vdW-DF2": null, "RPBE": null, "ωB97M-V on a cluster": 12.0}}]}]}, "notes": ["HSE06-D3(BJ)'s exact exchange is on VASP's coarser grid (PRECFOCK = Fast). "], "states": {"about": "All of these are r²SCAN+rVV10's, unless a key names another method. An atom's number is its place in the cell, and a bonded neighbour is any atom within about 1.3 times the sum of the covalent radii, which at a saddle can be a mere contact. Energies count from the surface before the step, with any arriving gas far away. An imaginary wavenumber is from DFT's curvature along a direction that the optimiser's model gave, so its size is roughly a lower limit. Stiff vibrations are the harmonic ones above 1300 cm⁻¹, of the atoms around the reacting bonds alone. A slab's gap and edges are those of the whole thin slab at its k-points, surface states and underside included, so they aren't the material's own. Where a molecule has no bound empty level, its LUMO is a state of its box. The dipole is the whole cell's, and is positive where its positive end is on top. Bader's charges are from VASP's smooth valence density, in basins that critic2 found, and in tests lay up to 0.23 e from those of our DFT code (about 6% of Si's, and 10% of H's). ", "in_order": [{"state": "the surface before the step", "is": "a minimum", "energy_eV": 0.0, "lengths_Å": {"H99–O103": 1.58, "O98–H99": 1.01, "H97–O98": 1.58, "Al101–O103": 1.76, "O96–H97": 1.01}, "bonded_neighbours_Å": {"O96": "H97 1.01, Si72 1.67, Al101 1.90", "H97": "O96 1.01", "O98": "H99 1.01, Si74 1.62", "H99": "O98 1.01", "Al101": "O108 1.69, O100 1.72, O103 1.76, O96 1.90", "O103": "C102 1.44, Al101 1.76"}, "bader_charges_e": {"O96": -1.56, "H97": 0.71, "O98": -1.48, "H99": 0.68, "Al101": 2.48, "O103": -1.35}, "gap_eV": {"r²SCAN+rVV10": 4.72, "HSE06-D3(BJ)": 5.77}, "band_edges_from_the_vacuum_eV": {"r²SCAN+rVV10": {"highest_filled": -6.61, "lowest_empty": -1.88}, "HSE06-D3(BJ)": {"highest_filled": -7.46, "lowest_empty": -1.69}}, "dipole_e_Å": -0.49}, {"state": "the path's start", "is": "a minimum", "energy_eV": 0.0, "lengths_Å": {"H99–O103": 1.58, "O98–H99": 1.01, "H97–O98": 1.58, "Al101–O103": 1.76, "O96–H97": 1.01}}, {"state": "the saddle", "is": "a saddle", "energy_eV": 0.11, "lengths_Å": {"H99–O103": 1.26, "O98–H99": 1.16, "H97–O98": 1.23, "Al101–O103": 1.8, "O96–H97": 1.19}, "angles_deg": {"O98–H99–O103": 163, "Al101–O103–H99": 103}, "imaginary_wavenumber_per_cm": 852, "bonded_neighbours_Å": {"O96": "H97 1.19, Si72 1.65, Al101 1.84", "H97": "O96 1.19, O98 1.23", "O98": "H99 1.16, H97 1.23, Si74 1.63", "H99": "O98 1.16, O103 1.26", "Al101": "O108 1.69, O100 1.73, O103 1.80, O96 1.84", "O103": "H99 1.26, C102 1.45, Al101 1.80"}, "bader_charges_e": {"O96": -1.57, "H97": 0.67, "O98": -1.46, "H99": 0.66, "Al101": 2.48, "O103": -1.32}, "gap_eV": {"r²SCAN+rVV10": 4.83, "HSE06-D3(BJ)": 5.88}, "dipole_e_Å": -0.35}, {"state": "the path's end", "is": "a minimum", "energy_eV": -0.12, "lengths_Å": {"H99–O103": 1.02, "O98–H99": 1.56, "H97–O98": 1.0, "Al101–O103": 1.85, "O96–H97": 1.64}, "bonded_neighbours_Å": {"O96": "Si72 1.62, Al101 1.77", "H97": "O98 1.00", "O98": "H97 1.00, Si74 1.63", "H99": "O103 1.02", "Al101": "O108 1.70, O100 1.73, O96 1.77, O103 1.85", "O103": "H99 1.02, C102 1.46, Al101 1.85"}, "bader_charges_e": {"O96": -1.61, "H97": 0.71, "O98": -1.49, "H99": 0.69, "Al101": 2.48, "O103": -1.32}, "gap_eV": {"r²SCAN+rVV10": 4.85, "HSE06-D3(BJ)": 5.91}, "dipole_e_Å": -0.2}, {"state": "the surface after the step", "is": "a minimum", "lengths_Å": {"H97–O98": 0.99, "O96–H97": 1.78}, "stiff_vibrations_per_cm": [3396], "bonded_neighbours_Å": {"O96": "Si72 1.62, Al101 1.74", "H97": "O98 0.99", "O98": "H97 0.99, Si74 1.65, Al101 2.14", "Al101": "O108 1.71, O100 1.73, O96 1.74, O98 2.14"}, "bader_charges_e": {"O96": -1.61, "H97": 0.69, "O98": -1.51, "Al101": 2.48}, "gap_eV": {"r²SCAN+rVV10": 5.44, "HSE06-D3(BJ)": 6.54}, "band_edges_from_the_vacuum_eV": {"r²SCAN+rVV10": {"highest_filled": -7.43, "lowest_empty": -1.99}, "HSE06-D3(BJ)": {"highest_filled": -8.29, "lowest_empty": -1.75}}, "dipole_e_Å": -0.4, "other_bonds_since_the_reactants": "O98–Al101 formed"}, {"state": "the leaving gas", "is": "a molecule of CH₄O", "lengths_Å": {"H99–O103": 0.96}, "stiff_vibrations_per_cm": [1367, 1467, 1488, 1501, 2983, 3037, 3109, 3797], "bonded_neighbours_Å": {"H99": "O103 0.96", "O103": "H99 0.96, C102 1.42"}, "bader_charges_e": {"H99": 0.61, "O103": -1.17}, "homo_lumo_gap_eV": {"r²SCAN+rVV10": 6.38, "HSE06-D3(BJ)": 7.05}}]}, "structures": {"about": "Positions in Å of the reacting groups and the atoms that hold them, with the vacuum along +z. The slab is periodic in its plane, so two bonded atoms may be printed a cell apart. The minima and saddles are r²SCAN+rVV10's.", "the path's start": "Si72 8.28 6.49 14.71; Si74 7.40 1.84 14.80; O96 8.47 5.12 15.64; H97 7.82 4.34 15.67; O98 7.46 2.85 16.06; H99 8.31 2.79 16.60; O100 11.22 5.32 15.85; Al101 9.90 4.84 16.86; C102 9.85 2.61 18.51; O103 9.75 3.12 17.17; H104 9.57 1.56 18.51; H105 10.88 2.70 18.87; H106 9.20 3.17 19.19; O108 9.62 5.72 18.27", "the saddle": "Si72 8.26 6.44 14.72; Si74 7.42 1.86 14.78; O96 8.43 5.09 15.65; H97 7.81 4.08 15.71; O98 7.55 2.92 16.01; H99 8.55 2.85 16.62; O100 11.20 5.34 15.88; Al101 9.83 4.89 16.83; C102 9.78 2.57 18.45; O103 9.66 3.12 17.12; H104 9.54 1.51 18.41; H105 10.81 2.69 18.80; H106 9.11 3.09 19.14; O108 9.60 5.64 18.33", "the path's end": "Si72 8.25 6.46 14.74; Si74 7.41 1.85 14.81; O96 8.40 5.16 15.69; H97 7.51 3.80 15.87; O98 7.41 2.83 16.10; H99 8.80 2.84 16.83; O100 11.18 5.38 15.89; Al101 9.76 5.00 16.81; C102 10.00 2.65 18.48; O103 9.69 3.19 17.16; H104 10.06 1.56 18.39; H105 10.96 3.06 18.78; H106 9.23 2.96 19.19; O108 9.62 5.65 18.37"}, "run_times": ["search for the lowest product with the learned potential PET-MAD and D3(BJ), 2 runs (111 to 117 atoms): 635 to 894 s each on 16 vCPUs (AMD EPYC).", "first guesses at the step's saddles with the learned potential PET-MAD and D3(BJ), 2 runs (111 to 117 atoms): 508 to 729 s each on 16 vCPUs (AMD EPYC).", "relaxations with a learned potential, and not DFT, 2 runs (105 to 111 atoms): 20 to 75 s each on one shared H100.", "checks of the proposed structures with the learned potential PET-MAD and D3(BJ), 3 runs (111 to 117 atoms): 82 to 134 s each on 8 vCPUs (AMD EPYC, Intel Xeon).", "search for the step's paths with the learned potential PET-MAD and D3(BJ) (111 atoms): 3,741 s on 16 vCPUs (AMD EPYC).", "searches for saddles and their ends with a learned potential, and not DFT, 3 runs (111 atoms): 19 to 193 s each on one shared H100.", "single points of a molecule or a capped cluster in HSE06-D3(BJ), ωB97M-V, r²SCAN+rVV10, in a triple-zeta basis, in PySCF, 5 runs (6 to 22 atoms): 24 to 204 s each on 8 vCPUs (AMD EPYC).", "CCSD(T) of a molecule or a capped cluster in a triple-zeta basis, with MP2 in a quadruple-zeta one, in PySCF, 4 runs (16 to 22 atoms): 181 to 1,176 s each on 16 vCPUs (AMD EPYC).", "CCSD(T) of a molecule or a capped cluster in a triple-zeta basis, with MP2 in a quadruple-zeta one, in PySCF (6 atoms): 11 s on 8 vCPUs (Intel Xeon)."]}